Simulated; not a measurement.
{"formula": "ZnBeSe2", "space_group": "P3m1", "property": "elastic stiffness", "method": {"name": "r²SCAN, from the stresses under strains of about 1% with the atoms relaxed, at 0 K", "program": "dft", "known_error": "In our tests of r²SCAN on semiconductors and insulators without moments, the bulk modulus was typically 6% from the measured one (167 crystals), and the shear modulus 4%, mostly too high (57)."}, "notes": ["The constants are the independent ones, in Voigt's notation, with x along a and y in the plane of a and b.", "The first three moduli are a polycrystal's, as Hill's means of Reuss's and Voigt's bounds, and they give the sound speeds and the Debye temperature. The hydrostatic bulk modulus is a single crystal's, in the limit of zero pressure. The minimum conductivity is Cahill's estimate of what vibrations alone would carry in the same solid fully disordered, at high temperature, and isn't the crystal's.", "An elastically stable crystal can still have unstable vibrations.", "The remaining notes are on the crystal's structure and ground state.", "The gap in r²SCAN is typically 20 to 30% too narrow, by our tests."], "structure": {"cell": {"a": 3.819, "c": 6.321}, "sites": [["Zn", "1a", 0, 0, 0], ["Be", "1b", "1/3", "2/3", 0.496], ["Se", "1a", 0, 0, 0.3854], ["Se", "1b", "1/3", "2/3", 0.8489]], "relaxed_in": "r²SCAN", "starting_structure": "a calculated one from the Alexandria database"}, "values": {"bulk_modulus_GPa": 70.5, "shear_modulus_GPa": 38.6, "young_modulus_GPa": 97.9, "poisson_ratio": 0.27, "elastically_stable": true, "elastic_constants_GPa": {"C11": 121, "C12": 46.8, "C13": 35.4, "C33": 160, "C44": 32.9, "C14": 2.4}, "density_g_per_cm3": 4.83, "hydrostatic_bulk_modulus_GPa": 70.3, "bulk_modulus_bounds_GPa": [70.3, 70.8], "shear_modulus_bounds_GPa": [37.7, 39.5], "universal_anisotropy_index": 0.25, "bulk_over_shear_modulus": 1.83, "young_moduli_along_x_y_z_GPa": [99.4, 99.4, 145], "linear_compressibilities_along_x_y_z_per_TPa": [5.12, 5.12, 3.99], "longitudinal_sound_speed_km_per_s": 5.03, "transverse_sound_speed_km_per_s": 2.83, "mean_sound_speed_km_per_s": 3.14, "debye_temperature_K": 345, "minimum_lattice_thermal_conductivity_W_per_m_K": 0.81}, "ground_state": {"method": "r²SCAN", "program": "dft", "energy_above_hull_meV_per_atom": 48, "magnetic_order": "none"}, "run_times": {"this_property": ["r²SCAN relaxation in a fixed cell for the elastic constants, 4 runs (4 atoms, 288 k-points): from 34 s (3 steps) to 47 s (4 steps) on 4 vCPUs (Intel Xeon), summing to 2.7 min."]}}